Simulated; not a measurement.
{"material": "amorphous Be₀.₇Sr₀.₃O₁ on GaN", "family": "amorphous insulators on GaN and silicon carbide", "design": {"channel": "GaN", "host": "Be", "guest": "Sr", "share": 0.3, "nitrogen": 0}, "what": "one periodic stack of amorphous Be₀.₇Sr₀.₃O₁ and GaN(0001), with two interfaces", "formula": "Be49Ga120Sr21H18N120O79", "method": "Quenched from the melt with the learned potential PET-MAD, and partly relaxed in r²SCAN with the channel's inner planes held. The barriers use this stack's line-up, HSE06 edges for the channel, and dielectric-dependent PBE0 edges for the vibrating glass. The channel is two mirrored halves, whose backs are capped with hydrogen and face each other across a gap.", "check_against_measurements": {"summary": "Barriers for holes were compared with 18 photoemission values from three groups, mostly of simple oxides on GaN. A change of insulator within one group's values was 0.63 eV off, against 1.03 eV for predicting no change, but among the metal oxides alone it was hardly better than predicting no change. Barriers for electrons failed the same check (1.6 eV off, no better than no change), and oxynitrides, the interface's own dipole and the other properties are unchecked.", "properties": {"barrier for holes": {"bar": "missed, with an error in a change of 0.63 eV, where 0.5 was allowed and predicting no change gives 1.03", "least_change_taken_as_resolved": "0.65 eV"}}, "failed": {"barrier for electrons": "an error in a change of 1.63 eV, against a bar of 0.50 and 1.60 for predicting no change"}}, "known_limit": "Against 12 measured cases on GaN and SiC, ten of this method's conduction edges were within about 0.8 eV, as often high as low. MgO's was about 3 eV too low, and that of an oxide of Al and Ti 1.5 eV too high. So a change in the barrier for electrons between insulators was no better than predicting none.", "caveats": ["By our own rule, a cell is partly crystallised if its cations' strongest Bragg peak is over half a perfect crystal's. Glassy ones have 0.15 to 0.4 of it, and some lie between.", "The hybrid's gaps of these glasses can miss those of real films by about 2 eV either way. Silica's is 9.9 eV against a measured 8.9 (Afanas'ev and Stesmans, 2000), and MgO's barriers on GaN are 2.3 eV for holes and 0.1 for electrons, against a measured 1.2 and 2.8 (Supardan and colleagues, 2019)."], "quench_ps": 13.8, "partly_crystallised": false, "strongest_bragg_peak_of_the_cations": 0.113, "barriers_ev": {"electrons": 1.107, "holes": 2.315}, "r2scan_gap_at_one_k_point_ev": 2.263, "largest_force_left_ev_angstrom": 0.228, "structure_from_learned_potential": {"lattice_angstrom": [[9.567, 5.524, 0.0], [-9.567, 5.524, 0.0], [0.0, 0.0, 47.864]], "sites_fractional": [["Ga", 0.0003, 0.4999, 0.5857], ["Ga", 0.1684, 0.8325, 0.5863], ["Ga", 0.9983, 0.9962, 0.5871], ["Ga", 0.1644, 0.3319, 0.5853], ["Ga", 0.3336, 0.6644, 0.586], ["Ga", 0.3286, 0.1596, 0.5874], ["Ga", 0.4963, 0.4934, 0.5864], ["Ga", 0.6721, 0.8336, 0.5876], ["Ga", 0.5022, 0.9981, 0.5861], ["Ga", 0.6689, 0.3361, 0.5875], ["Ga", 0.8322, 0.6648, 0.5861], ["Ga", 0.8314, 0.1628, 0.5836], ["N", 0.1679, 0.6658, 0.5728], ["N", 0.3356, 0.9981, 0.5726], ["N", 0.1636, 0.1635, 0.5734], ["N", 0.3334, 0.4974, 0.5725], ["N", 0.5032, 0.8303, 0.5736], ["N", 0.4973, 0.3265, 0.5738], ["N", 0.6644, 0.6625, 0.5733], ["N", 0.835, 0.9962, 0.572], ["N", 0.6655, 0.1698, 0.5726], ["N", 0.8332, 0.5003, 0.5726], ["N", 0.999, 0.83, 0.5729], ["N", 0.9986, 0.333, 0.5722], ["Ga", 0.1669, 0.6669, 0.5321], ["Ga", 0.3339, 0.0001, 0.5322], ["Ga", 0.1661, 0.1658, 0.5324], ["Ga", 0.3337, 0.4998, 0.5319], ["Ga", 0.5009, 0.8329, 0.5325], ["Ga", 0.4997, 0.332, 0.5327], ["Ga", 0.6664, 0.6663, 0.5324], ["Ga", 0.8337, 0.9987, 0.5318], ["Ga", 0.6659, 0.1676, 0.532], ["Ga", 0.833, 0.4999, 0.532], ["Ga", 0.9998, 0.8329, 0.5322], ["Ga", 0.0001, 0.3337, 0.5317], ["N", 0.0, 0.5, 0.5186], ["N", 0.1667, 0.8333, 0.5186], ["N", 0.0, 0.0, 0.5186], ["N", 0.1667, 0.3333, 0.5186], ["N", 0.3333, 0.6667, 0.5186], ["N", 0.3333, 0.1667, 0.5186], ["N", 0.5, 0.5, 0.5186], ["N", 0.6667, 0.8333, 0.5186], ["N", 0.5, 0.0, 0.5186], ["N", 0.6667, 0.3333, 0.5186], ["N", 0.8333, 0.6667, 0.5186], ["N", 0.8333, 0.1667, 0.5186], ["Ga", 0.0, 0.5, 0.4777], ["Ga", 0.1667, 0.8333, 0.4777], ["Ga", 0.0, 0.0, 0.4777], ["Ga", 0.1667, 0.3333, 0.4777], ["Ga", 0.3333, 0.6667, 0.4777], ["Ga", 0.3333, 0.1667, 0.4777], ["Ga", 0.5, 0.5, 0.4777], ["Ga", 0.6667, 0.8333, 0.4777], ["Ga", 0.5, 0.0, 0.4777], ["Ga", 0.6667, 0.3333, 0.4777], ["Ga", 0.8333, 0.6667, 0.4777], ["Ga", 0.8333, 0.1667, 0.4777], ["N", 0.1667, 0.6667, 0.4643], ["N", 0.3333, 1.0, 0.4643], ["N", 0.1667, 0.1667, 0.4643], ["N", 0.3333, 0.5, 0.4643], ["N", 0.5, 0.8333, 0.4643], ["N", 0.5, 0.3333, 0.4643], ["N", 0.6667, 0.6667, 0.4643], ["N", 0.8333, 1.0, 0.4643], ["N", 0.6667, 0.1667, 0.4643], ["N", 0.8333, 0.5, 0.4643], ["N", 0.0, 0.8333, 0.4643], ["N", 1.0, 0.3333, 0.4643], ["Ga", 0.1667, 0.6667, 0.4234], ["Ga", 0.3333, 1.0, 0.4234], ["Ga", 0.1667, 0.1667, 0.4234], ["Ga", 0.3333, 0.5, 0.4234], ["Ga", 0.5, 0.8333, 0.4234], ["Ga", 0.5, 0.3333, 0.4234], ["Ga", 0.6667, 0.6667, 0.4234], ["Ga", 0.8333, 1.0, 0.4234], ["Ga", 0.6667, 0.1667, 0.4234], ["Ga", 0.8333, 0.5, 0.4234], ["Ga", 0.0, 0.8333, 0.4234], ["Ga", 1.0, 0.3333, 0.4234], ["N", 0.0, 0.5, 0.41], ["N", 0.1667, 0.8333, 0.41], ["N", 0.0, 0.0, 0.41], ["N", 0.1667, 0.3333, 0.41], ["N", 0.3333, 0.6667, 0.41], ["N", 0.3333, 0.1667, 0.41], ["N", 0.5, 0.5, 0.41], ["N", 0.6667, 0.8333, 0.41], ["N", 0.5, 0.0, 0.41], ["N", 0.6667, 0.3333, 0.41], ["N", 0.8333, 0.6667, 0.41], ["N", 0.8333, 0.1667, 0.41], ["Ga", 0.0, 0.5, 0.3691], ["Ga", 0.1667, 0.8333, 0.3691], ["Ga", 0.0, 0.0, 0.3691], ["Ga", 0.1667, 0.3333, 0.3691], ["Ga", 0.3333, 0.6667, 0.3691], ["Ga", 0.3333, 0.1667, 0.3691], ["Ga", 0.5, 0.5, 0.3691], ["Ga", 0.6667, 0.8333, 0.3691], ["Ga", 0.5, 0.0, 0.3691], ["Ga", 0.6667, 0.3333, 0.3691], ["Ga", 0.8333, 0.6667, 0.3691], ["Ga", 0.8333, 0.1667, 0.3691], ["N", 0.1667, 0.6667, 0.3558], ["N", 0.3333, 1.0, 0.3558], ["N", 0.1667, 0.1667, 0.3558], ["N", 0.3333, 0.5, 0.3558], ["N", 0.5, 0.8333, 0.3558], ["N", 0.5, 0.3333, 0.3558], ["N", 0.6667, 0.6667, 0.3558], ["N", 0.8333, 1.0, 0.3558], ["N", 0.6667, 0.1667, 0.3558], ["N", 0.8333, 0.5, 0.3558], ["N", 0.0, 0.8333, 0.3558], ["N", 1.0, 0.3333, 0.3558], ["H", 0.3333, 1.0, 0.3345], ["H", 0.1667, 0.1667, 0.3345], ["H", 0.3333, 0.5, 0.3345], ["H", 0.5, 0.8333, 0.3345], ["H", 0.6667, 0.6667, 0.3345], ["H", 0.6667, 0.1667, 0.3345], ["H", 0.8333, 0.5, 0.3345], ["H", 0.0, 0.8333, 0.3345], ["H", 1.0, 0.3333, 0.3345], ["Ga", 0.0032, 0.5065, 0.9994], ["Ga", 0.1701, 0.8329, 0.0024], ["Ga", 0.0104, 0.9995, 0.9968], ["Ga", 0.1653, 0.3382, 0.0015], ["Ga", 0.336, 0.6686, 0.0012], ["Ga", 0.3384, 0.1703, 0.0014], ["Ga", 0.5047, 0.503, 0.9993], ["Ga", 0.6639, 0.8391, 0.9988], ["Ga", 0.4973, 0.9982, 0.9997], ["Ga", 0.6667, 0.3345, 0.0008], ["Ga", 0.8298, 0.6622, 0.0009], ["Ga", 0.8404, 0.1726, 0.999], ["N", 0.1694, 0.6669, 0.0148], ["N", 0.3348, 0.0024, 0.0145], ["N", 0.1683, 0.1685, 0.0123], ["N", 0.3382, 0.5023, 0.0134], ["N", 0.5004, 0.8363, 0.0144], ["N", 0.5011, 0.3364, 0.0144], ["N", 0.6685, 0.6732, 0.0129], ["N", 0.8413, 0.002, 0.0108], ["N", 0.667, 0.165, 0.0121], ["N", 0.8338, 0.4987, 0.0139], ["N", 0.9995, 0.8307, 0.0127], ["N", 0.9993, 0.3396, 0.0145], ["Ga", 0.1668, 0.6659, 0.0548], ["Ga", 0.3343, 0.0004, 0.0548], ["Ga", 0.1663, 0.1663, 0.0538], ["Ga", 0.3346, 0.5005, 0.0541], ["Ga", 0.5003, 0.8339, 0.0545], ["Ga", 0.5002, 0.3341, 0.0546], ["Ga", 0.6666, 0.6677, 0.0538], ["Ga", 0.8348, 0.0001, 0.0528], ["Ga", 0.6668, 0.1662, 0.0535], ["Ga", 0.8339, 0.4996, 0.0544], ["Ga", 0.9996, 0.8334, 0.0539], ["Ga", 0.9994, 0.3344, 0.0545], ["N", 0.0, 0.5, 0.0676], ["N", 0.1667, 0.8333, 0.0676], ["N", 0.0, 0.0, 0.0676], ["N", 0.1667, 0.3333, 0.0676], ["N", 0.3333, 0.6667, 0.0676], ["N", 0.3333, 0.1667, 0.0676], ["N", 0.5, 0.5, 0.0676], ["N", 0.6667, 0.8333, 0.0676], ["N", 0.5, 0.0, 0.0676], ["N", 0.6667, 0.3333, 0.0676], ["N", 0.8333, 0.6667, 0.0676], ["N", 0.8333, 0.1667, 0.0676], ["Ga", 0.0, 0.5, 0.1085], ["Ga", 0.1667, 0.8333, 0.1085], ["Ga", 0.0, 0.0, 0.1085], ["Ga", 0.1667, 0.3333, 0.1085], ["Ga", 0.3333, 0.6667, 0.1085], ["Ga", 0.3333, 0.1667, 0.1085], ["Ga", 0.5, 0.5, 0.1085], ["Ga", 0.6667, 0.8333, 0.1085], ["Ga", 0.5, 0.0, 0.1085], ["Ga", 0.6667, 0.3333, 0.1085], ["Ga", 0.8333, 0.6667, 0.1085], ["Ga", 0.8333, 0.1667, 0.1085], ["N", 0.1667, 0.6667, 0.1219], ["N", 0.3333, 1.0, 0.1219], ["N", 0.1667, 0.1667, 0.1219], ["N", 0.3333, 0.5, 0.1219], ["N", 0.5, 0.8333, 0.1219], ["N", 0.5, 0.3333, 0.1219], ["N", 0.6667, 0.6667, 0.1219], ["N", 0.8333, 1.0, 0.1219], ["N", 0.6667, 0.1667, 0.1219], ["N", 0.8333, 0.5, 0.1219], ["N", 0.0, 0.8333, 0.1219], ["N", 1.0, 0.3333, 0.1219], ["Ga", 0.1667, 0.6667, 0.1628], ["Ga", 0.3333, 1.0, 0.1628], ["Ga", 0.1667, 0.1667, 0.1628], ["Ga", 0.3333, 0.5, 0.1628], ["Ga", 0.5, 0.8333, 0.1628], ["Ga", 0.5, 0.3333, 0.1628], ["Ga", 0.6667, 0.6667, 0.1628], ["Ga", 0.8333, 1.0, 0.1628], ["Ga", 0.6667, 0.1667, 0.1628], ["Ga", 0.8333, 0.5, 0.1628], ["Ga", 0.0, 0.8333, 0.1628], ["Ga", 1.0, 0.3333, 0.1628], ["N", 0.0, 0.5, 0.1762], ["N", 0.1667, 0.8333, 0.1762], ["N", 0.0, 0.0, 0.1762], ["N", 0.1667, 0.3333, 0.1762], ["N", 0.3333, 0.6667, 0.1762], ["N", 0.3333, 0.1667, 0.1762], ["N", 0.5, 0.5, 0.1762], ["N", 0.6667, 0.8333, 0.1762], ["N", 0.5, 0.0, 0.1762], ["N", 0.6667, 0.3333, 0.1762], ["N", 0.8333, 0.6667, 0.1762], ["N", 0.8333, 0.1667, 0.1762], ["Ga", 0.0, 0.5, 0.217], ["Ga", 0.1667, 0.8333, 0.217], ["Ga", 0.0, 0.0, 0.217], ["Ga", 0.1667, 0.3333, 0.217], ["Ga", 0.3333, 0.6667, 0.217], ["Ga", 0.3333, 0.1667, 0.217], ["Ga", 0.5, 0.5, 0.217], ["Ga", 0.6667, 0.8333, 0.217], ["Ga", 0.5, 0.0, 0.217], ["Ga", 0.6667, 0.3333, 0.217], ["Ga", 0.8333, 0.6667, 0.217], ["Ga", 0.8333, 0.1667, 0.217], ["N", 0.1667, 0.6667, 0.2304], ["N", 0.3333, 1.0, 0.2304], ["N", 0.1667, 0.1667, 0.2304], ["N", 0.3333, 0.5, 0.2304], ["N", 0.5, 0.8333, 0.2304], ["N", 0.5, 0.3333, 0.2304], ["N", 0.6667, 0.6667, 0.2304], ["N", 0.8333, 1.0, 0.2304], ["N", 0.6667, 0.1667, 0.2304], ["N", 0.8333, 0.5, 0.2304], ["N", 0.0, 0.8333, 0.2304], ["N", 1.0, 0.3333, 0.2304], ["H", 0.3333, 1.0, 0.2517], ["H", 0.1667, 0.1667, 0.2517], ["H", 0.3333, 0.5, 0.2517], ["H", 0.5, 0.8333, 0.2517], ["H", 0.6667, 0.6667, 0.2517], ["H", 0.6667, 0.1667, 0.2517], ["H", 0.8333, 0.5, 0.2517], ["H", 0.0, 0.8333, 0.2517], ["H", 1.0, 0.3333, 0.2517], ["O", 0.3844, 0.9389, 0.7006], ["O", 0.9986, 0.7435, 0.924], ["O", 0.3917, 0.0042, 0.7863], ["Sr", 0.4382, 0.0832, 0.6576], ["O", 0.0016, 0.9363, 0.7643], ["O", 0.2899, 0.1265, 0.6252], ["O", 0.836, 0.9858, 0.8487], ["Be", 0.5003, 0.0404, 0.721], ["O", 0.6332, 0.8562, 0.9613], ["Be", 0.3387, 0.7423, 0.9025], ["O", 0.314, 0.4613, 0.7147], ["Be", 0.6469, 0.9092, 0.7948], ["O", 0.8695, 0.3414, 0.6995], ["O", 0.457, 0.1347, 0.7394], ["Be", 0.011, 0.3066, 0.949], ["Be", 0.1062, 0.879, 0.9421], ["O", 0.8333, 0.7583, 0.8279], ["Be", 0.1068, 0.7296, 0.9038], ["Be", 0.6125, 0.4216, 0.6915], ["O", 0.2136, 0.4911, 0.6687], ["O", 0.204, 0.2151, 0.9215], ["Be", 0.4775, 0.2504, 0.7172], ["Be", 0.1495, 0.97, 0.6352], ["Be", 0.0033, 0.3473, 0.7682], ["Be", 0.4608, 0.1519, 0.7721], ["O", 0.6895, 0.1209, 0.6672], ["O", 0.0321, 0.3126, 0.9161], ["O", 0.1755, 0.8521, 0.6241], ["Be", 0.2874, 0.9418, 0.8107], ["Be", 0.9376, 0.6281, 0.948], ["Be", 0.2934, 0.5739, 0.6969], ["O", 0.7063, 0.8284, 0.6256], ["Be", 0.2398, 0.3522, 0.7924], ["Sr", 0.5147, 0.6665, 0.6525], ["Be", 0.1923, 0.6864, 0.9518], ["O", 0.1872, 0.4228, 0.817], ["O", 0.1223, 0.7652, 0.8727], ["O", 0.401, 0.8346, 0.7481], ["O", 0.1792, 0.1574, 0.8545], ["Sr", 0.5845, 0.5808, 0.8245], ["O", 0.8021, 0.9409, 0.7956], ["Be", 0.2415, 0.7606, 0.8577], ["Sr", 0.9603, 0.853, 0.8722], ["Sr", 0.9553, 0.697, 0.7933], ["Sr", 0.583, 0.816, 0.8701], ["O", 0.5238, 0.7877, 0.8117], ["O", 0.6953, 0.388, 0.6266], ["Be", 0.817, 0.6543, 0.6631], ["O", 0.5274, 0.9989, 0.6239], ["Be", 0.8946, 0.4909, 0.6963], ["O", 0.985, 0.5066, 0.6242], ["O", 0.526, 0.5072, 0.9611], ["O", 0.1267, 0.7591, 0.7536], ["O", 0.1484, 0.364, 0.9649], ["O", 0.8974, 0.5668, 0.6687], ["Be", 0.8659, 0.9452, 0.7656], ["O", 0.4855, 0.827, 0.9157], ["O", 0.6625, 0.0971, 0.7221], ["O", 0.9167, 0.5752, 0.7239], ["Sr", 0.4048, 0.605, 0.7557], ["Be", 0.4795, 0.9524, 0.7697], ["Be", 0.33, 0.9828, 0.9508], ["Be", 0.6559, 0.4926, 0.95], ["O", 0.9293, 0.044, 0.9013], ["Sr", 0.7628, 0.6782, 0.7302], ["O", 0.3544, 0.1509, 0.9623], ["O", 0.4696, 0.9788, 0.9603], ["Be", 0.3638, 0.794, 0.7127], ["Be", 0.8425, 0.8284, 0.6348], ["Be", 0.675, 0.0789, 0.6359], ["O", 0.8112, 0.1377, 0.6206], ["Be", 0.5466, 0.4265, 0.7779], ["O", 0.596, 0.2738, 0.694], ["O", 0.775, 0.9315, 0.7403], ["O", 0.8098, 0.6276, 0.9622], ["O", 0.4121, 0.4332, 0.7873], ["Be", 0.1777, 0.1163, 0.8253], ["Sr", 0.9457, 0.3003, 0.6525], ["O", 0.8523, 0.8117, 0.6709], ["O", 0.5374, 0.2102, 0.9183], ["O", 0.1641, 0.9736, 0.8115], ["Sr", 0.7564, 0.3453, 0.7524], ["Sr", 0.197, 0.9799, 0.7204], ["Be", 0.9968, 0.9686, 0.6699], ["Be", 0.2076, 0.1038, 0.9414], ["O", 0.9437, 0.2474, 0.8663], ["O", 0.7987, 0.3241, 0.9029], ["Sr", 0.7277, 0.9495, 0.6908], ["O", 0.634, 0.0136, 0.7756], ["O", 0.6911, 0.5699, 0.7756], ["O", 0.3314, 0.2311, 0.7064], ["Sr", 0.6786, 0.0981, 0.9298], ["Be", 0.7112, 0.2124, 0.6942], ["Sr", 0.2346, 0.246, 0.6587], ["Be", 0.1482, 0.5009, 0.7938], ["O", 0.0272, 0.5704, 0.962], ["O", 0.1959, 0.838, 0.9637], ["O", 0.1489, 0.1769, 0.7975], ["Be", 0.5065, 0.2352, 0.9482], ["O", 0.2607, 0.6655, 0.7882], ["O", 0.1579, 0.3496, 0.6235], ["O", 0.1608, 0.3981, 0.7662], ["O", 0.8881, 0.2094, 0.7569], ["O", 0.325, 0.6943, 0.8712], ["O", 0.9948, 0.958, 0.6261], ["O", 0.9898, 0.0998, 0.6814], ["Be", 0.0546, 0.1809, 0.9137], ["Be", 0.2283, 0.4945, 0.6365], ["Be", 0.6131, 0.554, 0.8933], ["Be", 0.9103, 0.0951, 0.8722], ["O", 0.1975, 0.648, 0.7124], ["Be", 0.3682, 0.7592, 0.8117], ["O", 0.5528, 0.4373, 0.721], ["O", 0.4689, 0.4736, 0.8771], ["Sr", 0.0622, 0.2817, 0.7174], ["O", 0.2375, 0.9909, 0.9243], ["Sr", 0.2189, 0.4067, 0.8645], ["Be", 0.6299, 0.4811, 0.6364], ["O", 0.8195, 0.6552, 0.6271], ["O", 0.4436, 0.7246, 0.6975], ["Sr", 0.1618, 0.6976, 0.6574], ["Be", 0.8286, 0.8908, 0.8242], ["O", 0.2029, 0.6879, 0.9189], ["O", 0.3174, 0.6408, 0.6244], ["O", 0.9793, 0.4444, 0.7875], ["O", 0.4975, 0.4765, 0.625], ["Sr", 0.3343, 0.4815, 0.9348], ["Sr", 0.3542, 0.1895, 0.8882], ["Sr", 0.9342, 0.204, 0.8164], ["Be", 0.1053, 0.0276, 0.7866], ["Be", 0.2555, 0.7582, 0.7636], ["O", 0.1438, 0.9768, 0.6698], ["Sr", 0.7995, 0.8186, 0.9343], ["Be", 0.6802, 0.3496, 0.9111], ["O", 0.5564, 0.2951, 0.7827], ["O", 0.336, 0.689, 0.9626], ["O", 0.3033, 0.8342, 0.8289], ["Be", 0.8567, 0.5152, 0.6352], ["O", 0.8678, 0.2035, 0.9615], ["O", 0.6641, 0.4829, 0.9158], ["O", 0.6511, 0.5341, 0.6696], ["Be", 0.9215, 0.3097, 0.8944], ["Be", 0.0776, 0.6512, 0.7297], ["O", 0.055, 0.9841, 0.9584], ["Be", 0.3927, 0.3856, 0.7147], ["O", 0.7071, 0.7135, 0.8888], ["Be", 0.4806, 0.8264, 0.9499], ["Be", 0.7419, 0.0627, 0.7485], ["O", 0.6413, 0.3442, 0.9631]]}, "structure_after_r2scan": {"lattice_angstrom": [[9.567, 5.524, 0.0], [-9.567, 5.524, 0.0], [0.0, 0.0, 47.864]], "sites_fractional": [["Ga", 0.9979, 0.4994, 0.5857], ["Ga", 0.1672, 0.8336, 0.5859], ["Ga", 0.996, 0.9967, 0.587], ["Ga", 0.1614, 0.3319, 0.5848], ["Ga", 0.3317, 0.6649, 0.585], ["Ga", 0.326, 0.1604, 0.5873], ["Ga", 0.4939, 0.4925, 0.5862], ["Ga", 0.6686, 0.8331, 0.5877], ["Ga", 0.501, 0.9996, 0.5855], ["Ga", 0.6677, 0.3366, 0.5871], ["Ga", 0.8309, 0.6657, 0.5859], ["Ga", 0.8304, 0.1645, 0.5846], ["N", 0.1652, 0.6662, 0.5725], ["N", 0.3341, 0.9995, 0.5724], ["N", 0.1612, 0.1637, 0.5732], ["N", 0.3318, 0.4972, 0.5722], ["N", 0.5017, 0.8314, 0.5733], ["N", 0.4959, 0.3265, 0.5737], ["N", 0.6624, 0.6625, 0.5734], ["N", 0.8323, 0.9974, 0.5726], ["N", 0.6654, 0.1706, 0.5724], ["N", 0.8318, 0.5012, 0.5725], ["N", 0.9975, 0.8314, 0.5728], ["N", 0.996, 0.333, 0.5719], ["Ga", 0.1664, 0.6669, 0.5319], ["Ga", 0.3337, 0.0003, 0.5321], ["Ga", 0.1658, 0.1659, 0.5322], ["Ga", 0.3336, 0.4997, 0.5318], ["Ga", 0.5009, 0.8333, 0.5323], ["Ga", 0.4995, 0.3319, 0.5326], ["Ga", 0.6661, 0.6663, 0.5325], ["Ga", 0.8334, 0.9992, 0.5321], ["Ga", 0.6664, 0.1679, 0.532], ["Ga", 0.833, 0.5001, 0.5319], ["Ga", 0.9996, 0.8331, 0.5321], ["Ga", 0.9994, 0.3335, 0.5316], ["N", 0.0, 0.5, 0.5186], ["N", 0.1667, 0.8333, 0.5186], ["N", 0.0, 0.0, 0.5186], ["N", 0.1667, 0.3333, 0.5186], ["N", 0.3333, 0.6667, 0.5186], ["N", 0.3333, 0.1667, 0.5186], ["N", 0.5, 0.5, 0.5186], ["N", 0.6667, 0.8333, 0.5186], ["N", 0.5, 0.0, 0.5186], ["N", 0.6667, 0.3333, 0.5186], ["N", 0.8333, 0.6667, 0.5186], ["N", 0.8333, 0.1667, 0.5186], ["Ga", 0.0, 0.5, 0.4777], ["Ga", 0.1667, 0.8333, 0.4777], ["Ga", 0.0, 0.0, 0.4777], ["Ga", 0.1667, 0.3333, 0.4777], ["Ga", 0.3333, 0.6667, 0.4777], ["Ga", 0.3333, 0.1667, 0.4777], ["Ga", 0.5, 0.5, 0.4777], ["Ga", 0.6667, 0.8333, 0.4777], ["Ga", 0.5, 0.0, 0.4777], ["Ga", 0.6667, 0.3333, 0.4777], ["Ga", 0.8333, 0.6667, 0.4777], ["Ga", 0.8333, 0.1667, 0.4777], ["N", 0.1667, 0.6667, 0.4643], ["N", 0.3333, 1.0, 0.4643], ["N", 0.1667, 0.1667, 0.4643], ["N", 0.3333, 0.5, 0.4643], ["N", 0.5, 0.8333, 0.4643], ["N", 0.5, 0.3333, 0.4643], ["N", 0.6667, 0.6667, 0.4643], ["N", 0.8333, 1.0, 0.4643], ["N", 0.6667, 0.1667, 0.4643], ["N", 0.8333, 0.5, 0.4643], ["N", 0.0, 0.8333, 0.4643], ["N", 1.0, 0.3333, 0.4643], ["Ga", 0.1667, 0.6667, 0.4234], ["Ga", 0.3333, 1.0, 0.4234], ["Ga", 0.1667, 0.1667, 0.4234], ["Ga", 0.3333, 0.5, 0.4234], ["Ga", 0.5, 0.8333, 0.4234], ["Ga", 0.5, 0.3333, 0.4234], ["Ga", 0.6667, 0.6667, 0.4234], ["Ga", 0.8333, 1.0, 0.4234], ["Ga", 0.6667, 0.1667, 0.4234], ["Ga", 0.8333, 0.5, 0.4234], ["Ga", 0.0, 0.8333, 0.4234], ["Ga", 1.0, 0.3333, 0.4234], ["N", 0.0, 0.5, 0.41], ["N", 0.1667, 0.8333, 0.41], ["N", 0.0, 0.0, 0.41], ["N", 0.1667, 0.3333, 0.41], ["N", 0.3333, 0.6667, 0.41], ["N", 0.3333, 0.1667, 0.41], ["N", 0.5, 0.5, 0.41], ["N", 0.6667, 0.8333, 0.41], ["N", 0.5, 0.0, 0.41], ["N", 0.6667, 0.3333, 0.41], ["N", 0.8333, 0.6667, 0.41], ["N", 0.8333, 0.1667, 0.41], ["Ga", 0.0, 0.5, 0.3691], ["Ga", 0.1667, 0.8333, 0.3691], ["Ga", 0.0, 0.0, 0.3691], ["Ga", 0.1667, 0.3333, 0.3691], ["Ga", 0.3333, 0.6667, 0.3691], ["Ga", 0.3333, 0.1667, 0.3691], ["Ga", 0.5, 0.5, 0.3691], ["Ga", 0.6667, 0.8333, 0.3691], ["Ga", 0.5, 0.0, 0.3691], ["Ga", 0.6667, 0.3333, 0.3691], ["Ga", 0.8333, 0.6667, 0.3691], ["Ga", 0.8333, 0.1667, 0.3691], ["N", 0.1667, 0.6667, 0.3558], ["N", 0.3333, 1.0, 0.3558], ["N", 0.1667, 0.1667, 0.3558], ["N", 0.3333, 0.5, 0.3558], ["N", 0.5, 0.8333, 0.3558], ["N", 0.5, 0.3333, 0.3558], ["N", 0.6667, 0.6667, 0.3558], ["N", 0.8333, 1.0, 0.3558], ["N", 0.6667, 0.1667, 0.3558], ["N", 0.8333, 0.5, 0.3558], ["N", 0.0, 0.8333, 0.3558], ["N", 1.0, 0.3333, 0.3558], ["H", 0.3333, 1.0, 0.3345], ["H", 0.1667, 0.1667, 0.3345], ["H", 0.3333, 0.5, 0.3345], ["H", 0.5, 0.8333, 0.3345], ["H", 0.6667, 0.6667, 0.3345], ["H", 0.6667, 0.1667, 0.3345], ["H", 0.8333, 0.5, 0.3345], ["H", 0.0, 0.8333, 0.3345], ["H", 1.0, 0.3333, 0.3345], ["Ga", 0.0035, 0.507, 0.9991], ["Ga", 0.1699, 0.8325, 0.0038], ["Ga", 0.0122, 0.0011, 0.9978], ["Ga", 0.1659, 0.3379, 0.0012], ["Ga", 0.3364, 0.6685, 0.0013], ["Ga", 0.3395, 0.1709, 0.0015], ["Ga", 0.5058, 0.5028, 0.999], ["Ga", 0.6637, 0.8389, 0.9993], ["Ga", 0.4976, 0.9979, 0.0], ["Ga", 0.6671, 0.3341, 0.9999], ["Ga", 0.8294, 0.6612, 0.0005], ["Ga", 0.8414, 0.1727, 0.999], ["N", 0.1696, 0.6659, 0.0149], ["N", 0.3356, 0.0032, 0.0148], ["N", 0.1702, 0.1695, 0.0127], ["N", 0.3387, 0.502, 0.0131], ["N", 0.5001, 0.836, 0.0146], ["N", 0.5031, 0.3367, 0.0142], ["N", 0.6689, 0.6728, 0.0128], ["N", 0.8418, 0.0025, 0.011], ["N", 0.668, 0.1655, 0.0119], ["N", 0.8339, 0.4982, 0.0135], ["N", 0.9987, 0.8302, 0.0129], ["N", 0.0007, 0.3404, 0.0141], ["Ga", 0.1667, 0.6654, 0.055], ["Ga", 0.3346, 0.0009, 0.055], ["Ga", 0.1668, 0.1667, 0.054], ["Ga", 0.3347, 0.5004, 0.054], ["Ga", 0.5001, 0.8338, 0.0547], ["Ga", 0.5006, 0.3343, 0.0545], ["Ga", 0.6666, 0.6676, 0.0538], ["Ga", 0.8348, 0.0003, 0.053], ["Ga", 0.6669, 0.1665, 0.0535], ["Ga", 0.8337, 0.4994, 0.0542], ["Ga", 0.9989, 0.833, 0.0542], ["Ga", 0.9996, 0.3346, 0.0543], ["N", 0.0, 0.5, 0.0676], ["N", 0.1667, 0.8333, 0.0676], ["N", 0.0, 0.0, 0.0676], ["N", 0.1667, 0.3333, 0.0676], ["N", 0.3333, 0.6667, 0.0676], ["N", 0.3333, 0.1667, 0.0676], ["N", 0.5, 0.5, 0.0676], ["N", 0.6667, 0.8333, 0.0676], ["N", 0.5, 0.0, 0.0676], ["N", 0.6667, 0.3333, 0.0676], ["N", 0.8333, 0.6667, 0.0676], ["N", 0.8333, 0.1667, 0.0676], ["Ga", 0.0, 0.5, 0.1085], ["Ga", 0.1667, 0.8333, 0.1085], ["Ga", 0.0, 0.0, 0.1085], ["Ga", 0.1667, 0.3333, 0.1085], ["Ga", 0.3333, 0.6667, 0.1085], ["Ga", 0.3333, 0.1667, 0.1085], ["Ga", 0.5, 0.5, 0.1085], ["Ga", 0.6667, 0.8333, 0.1085], ["Ga", 0.5, 0.0, 0.1085], ["Ga", 0.6667, 0.3333, 0.1085], ["Ga", 0.8333, 0.6667, 0.1085], ["Ga", 0.8333, 0.1667, 0.1085], ["N", 0.1667, 0.6667, 0.1219], ["N", 0.3333, 1.0, 0.1219], ["N", 0.1667, 0.1667, 0.1219], ["N", 0.3333, 0.5, 0.1219], ["N", 0.5, 0.8333, 0.1219], ["N", 0.5, 0.3333, 0.1219], ["N", 0.6667, 0.6667, 0.1219], ["N", 0.8333, 1.0, 0.1219], ["N", 0.6667, 0.1667, 0.1219], ["N", 0.8333, 0.5, 0.1219], ["N", 0.0, 0.8333, 0.1219], ["N", 1.0, 0.3333, 0.1219], ["Ga", 0.1667, 0.6667, 0.1628], ["Ga", 0.3333, 1.0, 0.1628], ["Ga", 0.1667, 0.1667, 0.1628], ["Ga", 0.3333, 0.5, 0.1628], ["Ga", 0.5, 0.8333, 0.1628], ["Ga", 0.5, 0.3333, 0.1628], ["Ga", 0.6667, 0.6667, 0.1628], ["Ga", 0.8333, 1.0, 0.1628], ["Ga", 0.6667, 0.1667, 0.1628], ["Ga", 0.8333, 0.5, 0.1628], ["Ga", 0.0, 0.8333, 0.1628], ["Ga", 1.0, 0.3333, 0.1628], ["N", 0.0, 0.5, 0.1762], ["N", 0.1667, 0.8333, 0.1762], ["N", 0.0, 0.0, 0.1762], ["N", 0.1667, 0.3333, 0.1762], ["N", 0.3333, 0.6667, 0.1762], ["N", 0.3333, 0.1667, 0.1762], ["N", 0.5, 0.5, 0.1762], ["N", 0.6667, 0.8333, 0.1762], ["N", 0.5, 0.0, 0.1762], ["N", 0.6667, 0.3333, 0.1762], ["N", 0.8333, 0.6667, 0.1762], ["N", 0.8333, 0.1667, 0.1762], ["Ga", 0.0, 0.5, 0.217], ["Ga", 0.1667, 0.8333, 0.217], ["Ga", 0.0, 0.0, 0.217], ["Ga", 0.1667, 0.3333, 0.217], ["Ga", 0.3333, 0.6667, 0.217], ["Ga", 0.3333, 0.1667, 0.217], ["Ga", 0.5, 0.5, 0.217], ["Ga", 0.6667, 0.8333, 0.217], ["Ga", 0.5, 0.0, 0.217], ["Ga", 0.6667, 0.3333, 0.217], ["Ga", 0.8333, 0.6667, 0.217], ["Ga", 0.8333, 0.1667, 0.217], ["N", 0.1667, 0.6667, 0.2304], ["N", 0.3333, 1.0, 0.2304], ["N", 0.1667, 0.1667, 0.2304], ["N", 0.3333, 0.5, 0.2304], ["N", 0.5, 0.8333, 0.2304], ["N", 0.5, 0.3333, 0.2304], ["N", 0.6667, 0.6667, 0.2304], ["N", 0.8333, 1.0, 0.2304], ["N", 0.6667, 0.1667, 0.2304], ["N", 0.8333, 0.5, 0.2304], ["N", 0.0, 0.8333, 0.2304], ["N", 1.0, 0.3333, 0.2304], ["H", 0.3333, 1.0, 0.2517], ["H", 0.1667, 0.1667, 0.2517], ["H", 0.3333, 0.5, 0.2517], ["H", 0.5, 0.8333, 0.2517], ["H", 0.6667, 0.6667, 0.2517], ["H", 0.6667, 0.1667, 0.2517], ["H", 0.8333, 0.5, 0.2517], ["H", 0.0, 0.8333, 0.2517], ["H", 1.0, 0.3333, 0.2517], ["O", 0.3744, 0.916, 0.6963], ["O", 0.0033, 0.7514, 0.9248], ["O", 0.3979, 0.998, 0.786], ["Sr", 0.4246, 0.0766, 0.6566], ["O", 0.0224, 0.9776, 0.7582], ["O", 0.2823, 0.1292, 0.625], ["O", 0.8579, 0.9875, 0.8454], ["Be", 0.4731, 0.9984, 0.7223], ["O", 0.6326, 0.8543, 0.9618], ["Be", 0.3427, 0.7466, 0.9029], ["O", 0.2686, 0.4297, 0.7131], ["Be", 0.6538, 0.9048, 0.795], ["O", 0.837, 0.3462, 0.7006], ["O", 0.4119, 0.0904, 0.7367], ["Be", 0.0111, 0.299, 0.9484], ["Be", 0.1046, 0.8803, 0.9449], ["O", 0.8369, 0.7467, 0.8268], ["Be", 0.1362, 0.7746, 0.9065], ["Be", 0.5844, 0.4203, 0.6928], ["O", 0.2064, 0.4942, 0.6664], ["O", 0.2136, 0.2113, 0.9191], ["Be", 0.4379, 0.2091, 0.7166], ["Be", 0.1436, 0.9716, 0.6344], ["Be", 0.0013, 0.3615, 0.766], ["Be", 0.4383, 0.1322, 0.7679], ["O", 0.6756, 0.1271, 0.6675], ["O", 0.0304, 0.3043, 0.9155], ["O", 0.1762, 0.8574, 0.6236], ["Be", 0.2875, 0.9416, 0.8093], ["Be", 0.9397, 0.6285, 0.9474], ["Be", 0.2679, 0.5517, 0.696], ["O", 0.6984, 0.8263, 0.6259], ["Be", 0.2427, 0.3644, 0.7912], ["Sr", 0.5037, 0.6577, 0.6521], ["Be", 0.1932, 0.6861, 0.9522], ["O", 0.1928, 0.4358, 0.8163], ["O", 0.1671, 0.8272, 0.8759], ["O", 0.4114, 0.8493, 0.7455], ["O", 0.2172, 0.183, 0.8511], ["Sr", 0.5843, 0.583, 0.8201], ["O", 0.8044, 0.9222, 0.793], ["Be", 0.2564, 0.7821, 0.8588], ["Sr", 0.9511, 0.8405, 0.872], ["Sr", 0.9489, 0.6757, 0.7907], ["Sr", 0.5805, 0.7944, 0.8709], ["O", 0.5291, 0.7909, 0.8127], ["O", 0.6932, 0.3898, 0.6262], ["Be", 0.8104, 0.6527, 0.662], ["O", 0.5264, 0.0072, 0.6232], ["Be", 0.8855, 0.4999, 0.6961], ["O", 0.9821, 0.5065, 0.6241], ["O", 0.5273, 0.5033, 0.9608], ["O", 0.1317, 0.7621, 0.7534], ["O", 0.1492, 0.3518, 0.964], ["O", 0.8968, 0.5731, 0.6679], ["Be", 0.8706, 0.9509, 0.763], ["O", 0.4895, 0.827, 0.916], ["O", 0.6444, 0.0913, 0.7229], ["O", 0.9179, 0.5909, 0.7233], ["Sr", 0.393, 0.5998, 0.7498], ["Be", 0.4915, 0.9534, 0.7699], ["Be", 0.3296, 0.9788, 0.9526], ["Be", 0.6579, 0.4915, 0.9489], ["O", 0.9453, 0.0434, 0.8985], ["Sr", 0.7513, 0.6807, 0.7264], ["O", 0.3558, 0.1526, 0.9623], ["O", 0.4689, 0.9765, 0.9608], ["Be", 0.3516, 0.7752, 0.7089], ["Be", 0.835, 0.8234, 0.6341], ["Be", 0.6718, 0.0922, 0.6359], ["O", 0.8117, 0.1507, 0.622], ["Be", 0.5373, 0.4239, 0.7729], ["O", 0.5654, 0.271, 0.6966], ["O", 0.7834, 0.947, 0.7378], ["O", 0.8105, 0.6264, 0.9615], ["O", 0.412, 0.4426, 0.7837], ["Be", 0.1957, 0.1317, 0.8224], ["Sr", 0.9417, 0.3059, 0.6562], ["O", 0.8433, 0.8085, 0.6709], ["O", 0.5304, 0.2058, 0.9168], ["O", 0.1736, 0.9867, 0.8079], ["Sr", 0.7492, 0.3505, 0.7497], ["Sr", 0.1725, 0.9464, 0.717], ["Be", 0.9867, 0.9656, 0.6682], ["Be", 0.214, 0.1069, 0.9416], ["O", 0.9491, 0.2445, 0.8649], ["O", 0.793, 0.3146, 0.9005], ["Sr", 0.7216, 0.9558, 0.6884], ["O", 0.6433, 0.012, 0.7764], ["O", 0.6923, 0.5577, 0.7721], ["O", 0.3072, 0.2187, 0.7093], ["Sr", 0.6744, 0.098, 0.9302], ["Be", 0.6893, 0.2106, 0.6952], ["Sr", 0.22, 0.2471, 0.6584], ["Be", 0.1549, 0.5118, 0.7923], ["O", 0.0283, 0.5691, 0.9615], ["O", 0.195, 0.8364, 0.9655], ["O", 0.156, 0.1906, 0.7957], ["Be", 0.5044, 0.2361, 0.9468], ["O", 0.2731, 0.6763, 0.7864], ["O", 0.1493, 0.3487, 0.6226], ["O", 0.157, 0.4038, 0.7662], ["O", 0.8832, 0.2187, 0.7568], ["O", 0.3268, 0.7031, 0.8715], ["O", 0.9875, 0.9574, 0.6261], ["O", 0.9796, 0.0958, 0.6809], ["Be", 0.0639, 0.18, 0.9119], ["Be", 0.2187, 0.4949, 0.6346], ["Be", 0.6265, 0.5676, 0.8927], ["Be", 0.9199, 0.093, 0.8699], ["O", 0.1899, 0.6422, 0.712], ["Be", 0.3724, 0.7611, 0.8118], ["O", 0.5289, 0.4666, 0.7187], ["O", 0.4975, 0.5255, 0.8723], ["Sr", 0.0645, 0.2062, 0.727], ["O", 0.2377, 0.9824, 0.9264], ["Sr", 0.237, 0.411, 0.8629], ["Be", 0.6151, 0.4658, 0.6372], ["O", 0.8226, 0.6627, 0.6265], ["O", 0.4318, 0.6996, 0.6987], ["Sr", 0.1583, 0.6979, 0.6562], ["Be", 0.8407, 0.884, 0.8219], ["O", 0.2096, 0.7011, 0.9195], ["O", 0.3139, 0.6422, 0.6233], ["O", 0.9829, 0.4614, 0.7859], ["O", 0.4892, 0.4689, 0.6249], ["Sr", 0.3374, 0.4759, 0.9346], ["Sr", 0.3278, 0.1201, 0.8861], ["Sr", 0.942, 0.212, 0.8148], ["Be", 0.1165, 0.0446, 0.7836], ["Be", 0.268, 0.7747, 0.763], ["O", 0.1353, 0.9756, 0.6688], ["Sr", 0.8125, 0.8354, 0.9364], ["Be", 0.6746, 0.3434, 0.909], ["O", 0.5292, 0.2824, 0.7742], ["O", 0.3358, 0.6852, 0.9626], ["O", 0.3016, 0.8355, 0.8283], ["Be", 0.8543, 0.5173, 0.6346], ["O", 0.8674, 0.2001, 0.9612], ["O", 0.6614, 0.4784, 0.9141], ["O", 0.6456, 0.5277, 0.669], ["Be", 0.9207, 0.3022, 0.8931], ["Be", 0.0757, 0.649, 0.7301], ["O", 0.06, 0.9897, 0.9592], ["Be", 0.3685, 0.3765, 0.7146], ["O", 0.7266, 0.7269, 0.8931], ["Be", 0.4813, 0.8224, 0.9502], ["Be", 0.7388, 0.0687, 0.7477], ["O", 0.6424, 0.3404, 0.9616]]}, "definitions": "The barrier for holes is the channel's valence edge less the insulator's, and that for electrons is the insulator's conduction edge less the channel's. By our own rule, the glass's valence edge passes over one filled level for every 20 anions, which in oxides usually puts it 0.2 to 0.7 eV under the highest, and with nitrogen can put it further. Its conduction edge passes over up to as many empty levels that are spread over fewer than ten atoms.", "run_times": ["r²SCAN and HSE06 on the channel's crystal (4 atoms): 11 s on 16 vCPUs (Intel Xeon).", "melt, quench and vibrations of the glass with PET-MAD, 6 runs (132 atoms): 1,200 to 2,584 s each on 4 vCPUs (AMD EPYC, Intel Xeon).", "r²SCAN relaxation of the glass in the DFT code, 6 runs (132 atoms): 157 to 358 s each on 16 vCPUs (AMD EPYC, Intel Xeon).", "levels of the glass in the DFT code, once with HSE06 and twice with dielectric-dependent PBE0, 6 runs (132 atoms): 187 to 289 s each on 16 vCPUs (AMD EPYC, Intel Xeon).", "melt and quench of the insulator on the channel with PET-MAD, 10 runs (317 atoms): 749 to 1,668 s each on 16 vCPUs (AMD EPYC, Intel Xeon).", "r²SCAN relaxation of the stack in the DFT code, 10 runs (407 atoms): 476 to 1,625 s each on 16 vCPUs (AMD EPYC, Intel Xeon)."]}